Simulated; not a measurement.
{"formula": "MgCd2O3", "space_group": "Cc", "property": "Bader charges", "method": {"name": "r²SCAN, with Bader's analysis of the density", "program": "our DFT code", "known_error": "In our tests on over 100 crystals, our DFT code's and VASP's mean charges of an element differed by 0.01 e in the median, and by about 0.3 e at most, in perchlorates, where our DFT code's match a calculation with all the electrons."}, "notes": ["Sites are numbered by element in the order of the structure's list, and are given only where an element's atoms differ by 0.05 e or more.", "A Bader charge is not an oxidation state: in a salt it's usually smaller, and in an alloy it also counts how the atoms share the space.", "Our own script averages the atoms' charges, and gives any maximum of the density on a bond between two like atoms of a non-metal or metalloid to those atoms.", "The remaining notes are on the crystal's structure and ground state.", "The gap of an oxide of Zn, Cd, In or tetravalent Sn in r²SCAN is often half the real one."], "caution": "The crystal's structure or ground state is in some doubt; see the notes after the results.", "values": {"mean_charges_e": {"Mg": 1.73, "Cd": 1.18, "O": -1.37}, "charges_of_unlike_sites_e": {"O1": -1.44, "O2": -1.33, "O3": -1.33}, "mean_basin_volumes_Å3": {"Mg": 5.2, "Cd": 17.2, "O": 16.0}}, "structure": {"cell": {"a": 5.968, "b": 10.457, "c": 5.924, "beta": 108.53}, "sites": [["Mg", "4a", 0, 0.0795, 0], ["Cd", "4a", 0.0026, 0.2433, 0.4986], ["Cd", "4a", 0.4964, 0.0841, 0.4985], ["O", "4a", 0.1088, 0.0676, 0.3522], ["O", "4a", 0.1174, 0.2349, 0.8893], ["O", "4a", 0.1526, 0.4147, 0.3887]], "relaxed_in": "r²SCAN", "starting_structure": "a calculated one from the Alexandria database"}, "ground_state": {"method": "r²SCAN", "program": "our DFT code", "energy_above_hull_meV_per_atom": 108, "magnetic_order": "none"}, "notes_on_the_results": {"notes": ["The remaining notes are on the crystal's structure and ground state.", "Another structure of this formula, one from Alexandria in space group Cmc2_1, lies 23 meV per atom below the crystal."]}, "run_times": {"this_property": ["Our DFT code, r²SCAN single point with Bader charges (12 atoms, 240 k-points): 17 s on 4 vCPUs (AMD EPYC)."]}}